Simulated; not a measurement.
{"formula": "ScRuGa", "space_group": "Imma", "property": "surface energy and work function", "of": {"face": "(1 1 0)", "terminations": ["RuGa, with Sc at 0.94 Å beneath it as cut", "Sc, with RuGa at 0.94 Å beneath it as cut"]}, "method": {"name": "r²SCAN on a slab", "program": "dft", "known_error": "In our r²SCAN tests on four faces of Fe and Ni, work functions were 0.25 to 1.0 eV too low, and Fe's mean surface energy matched measurement; other magnets' are untested."}, "notes": ["The slab was started in the crystal's magnetic order, and no other was tried at the face.", "The surface stress is rough: in our test on one face of a metal, it went from 0.8 to 1.9 N/m with the mesh and the thickness.", "The moments are sizes, for each element's outermost atoms, however deep those lie. Each is within a sphere whose radius is about 0.4 of its atom's shortest bond, so a change in that bond at the face changes the value by that alone.", "The slab's two sides differ, so its energy and stress are their means, and any pair of numbers is in the order of the terminations.", "The slab is bare and stoichiometric. A learned potential (PET-OMat) chose its cut and starting positions, from which r²SCAN relaxed it, with its middle held. A reconstruction may have been missed, and no other thickness was tried."], "caution": "The crystal's structure or ground state is in some doubt; see the notes after the results.", "values": {"mean_surface_energy_J_per_m2": 1.73, "work_function_eV": [4.35, 3.38], "mean_tensile_surface_stress_averaged_over_directions_N_per_m": 1.7, "outer_atoms_move_out_from_slab_middle_A": [{"Ga": 0.04, "Ru": -0.26}, {"Sc": -0.24}], "moment_within_spheres_of_topmost_atoms_μB": [{"Ru": 0.35}, {"Ru": 0.02}], "their_moment_within_spheres_in_the_crystal_μB": [{"Ru": 0.31}, {"Ru": 0.31}]}, "structure": {"cell": {"a": 5.212, "b": 5.469, "c": 6.896}, "sites": [["Sc", "4e", 0, 0.25, 0.6395], ["Ru", "4a", 0, 0, 0], ["Ga", "4c", 0.25, 0.25, 0.25]], "relaxed_in": "r²SCAN", "starting_structure": "a calculated one from the Alexandria database", "slab": {"atoms": 36, "thickness_A": 11.3, "surface_cell": {"a": 5.11, "b": 10.23, "gamma": 84.8}}}, "ground_state": {"method": "r²SCAN", "program": "dft", "energy_above_hull_meV_per_atom": 37, "magnetic_order": "antiferromagnetic", "kind_of_order_is_decided_in_this_method": false}, "notes_on_the_results": {"notes": ["The cut breaks 19.2 Sc–Ga (2.99 to 3.12 Å), 19.2 Sc–Ru (2.84 to 3.10 Å), 7.7 Ru–Ga (2.56 Å), 7.7 Sc–Sc (3.02 to 3.34 Å), 3.8 Ga–Ga (2.61 Å) and 3.8 Ru–Ru (2.73 Å) bonds per nm², for the two new faces together.", "Another cut of this face gives 1.68 J/m².", "The remaining notes are on the crystal's structure and ground state.", "The crystal lies 37 meV per atom above another structure of this formula, one built by analogy with a form of ScRuSi, in space group P-62m.", "The magnetic order is undecided, since the lowest states are too close to rank with confidence. DFT often gives a metal weak moments that the real one lacks, so this one's may not be real.", "The ground state leaves out spin–orbit coupling, which is strong on Ru, and can change or remove the moments, and with them the order and any gap."]}, "run_times": {"this_property": ["The learned potential PET-OMat, first guess at the structure, which DFT may not use (12 atoms): 8 s on 4 vCPUs (Intel Xeon).", "The learned potential PET-OMat, screening and relaxations of candidate slabs, 3 runs (at most 96 atoms): from 53 s (1 face) to 3.3 min (12 faces) on 16 vCPUs, summing to 5.4 min.", "r²SCAN relaxation in a fixed cell, 6 runs (spin-polarised, cell with vacuum): from 2.7 min (24 atoms, 64 k-points, 5 steps) to 23 min (72 atoms, 20 k-points, 6 steps) on 16 vCPUs (Intel Xeon), summing to 65 min.", "r²SCAN single point, 10 runs (spin-polarised): from 38 s (12 atoms, 968 k-points) to 11 min (48 atoms, 66 k-points, cell with vacuum) on 16 vCPUs (Intel Xeon), summing to 52 min.", "r²SCAN single point (72 atoms, 42 k-points, spin-polarised, cell with vacuum): 11 min on 32 vCPUs (Intel Xeon).", "Together these used 39 vCPU-hours.", "These runs were for 6 cuts of its faces together."]}}